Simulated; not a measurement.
{"formula": "NaLiNpO4", "space_group": "Imma", "property": "magnetic ordering temperature, exchange couplings and magnons", "method": {"name": "r²SCAN+U (U = 1 eV on Np) fit to collinear orders' energies, with a classical Monte Carlo", "program": "The DFT code and UppASD 6.0.2", "known_error": "Our tests had too few crystals with such spins to give its error."}, "notes": ["The couplings are from the energies of collinear orders, with the relaxed crystal held. 14 runs were made, in cells of up to 28 atoms. The k-meshes have 30 to 64 points.", "The Curie–Weiss temperature is much rougher than an ordering temperature, and can have the wrong sign where couplings compete.", "With the same couplings, quantum spins S would have mean-field and Curie–Weiss temperatures (S + 1)/S times as large as these classical ones.", "With a U the couplings and magnons may still be too strong. Classical spins order too low, which can hide that in the temperature.", "The remaining notes are on the crystal's structure and ground state.", "The ground state's moments on neptunium are the spins alone, without the orbital moments that spin–orbit coupling brings. The real moments on neptunium, and their order, may be quite different, or they may vanish.", "With spin–orbit coupling a gap in r²SCAN+U is usually too narrow, so it needn't be nearer the real one than the gap without.", "r²SCAN+U can choose the wrong magnetic order, or give one to a crystal that really has none."], "values": {"neel_temperature_K": null}, "structure": {"cell": {"a": 6.745, "b": 6.989, "c": 7.952}, "sites": [["Na", "4e", 0, 0.25, 0.6115], ["Li", "4c", 0.25, 0.25, 0.25], ["Np", "4a", 0, 0, 0], ["O", "8h", 0, 0.0283, 0.2351], ["O", "8i", 0.1948, 0.25, 0.9981]], "relaxed_in": "r²SCAN+U (U = 1 eV on Np)", "starting_structure": "a calculated one from the Alexandria database"}, "ground_state": {"method": "r²SCAN+U", "program": "dft", "energy_above_hull_meV_per_atom": 43, "magnetic_order": "antiferromagnetic"}, "notes_on_the_results": {"notes": ["Because of the f moments of Np, none of the figures below is given as a value.", "They are fitted to E = −Σ J e·e over pairs of unit vectors, so a positive J favours parallel spins. There are 6 couplings, out to 7.0 Å, which take in those of longer bonds. Of the couplings, 1 is too small to tell from none, and taken as none. The fit misses the energies by 0.01 meV per spin, where those energies span 4.7 meV per spin. The spins are Np 1.0 μB, by the orders' net moments. Spin–orbit coupling is left out, and the functional describes the f moments of Np badly, so what follows may be far from the truth.", "The chief couplings in meV, each with the first atom's number of such neighbours and how their spins lie: Np–Np −2.21 (2 at 3.49 Å, opposed), +0.05 (4 at 5.21 Å, parallel), −0.04 (4 at 6.28 Å, opposed), −0.01 (4 at 6.28 Å, opposed), +0.06 (2 at 6.99 Å, parallel).", "All of one atom's couplings add up to: Np +4.97 meV. In such a sum each counts as positive where it favours this order. In the model, parallel spins lie 4.6 meV per spin above this order, with the structure held.", "In the model this order is stable against every small turn, so no spiral, canting or other order lies lower.", "In a classical Monte Carlo (UppASD) it orders at 7.5 K, against 19 K in mean field. The Curie–Weiss temperature is −17 K for these classical spins.", "Magnons, by UppASD's linear spin-wave theory without anisotropy: their band is 11 meV wide, and long waves travel at 5.2 km/s in the fastest direction and 1.5 in the slowest."]}, "run_times": {"this_property": ["r²SCAN+U single point, 5 runs (spin-polarised): from 54 s to 1.9 min (both of those: 28 atoms, 36 k-points) on 4 vCPUs (Intel Xeon), summing to 6.0 min.", "r²SCAN+U single point, 9 runs (28 atoms, 30 k-points, spin-polarised): 11 to 29 s each on 16 vCPUs, summing to 3.1 min.", "UppASD, classical Heisenberg Monte Carlo temperature scan with the model's ground state and spin waves (4 spins and 32 couplings per cell, supercells of some thousands of spins): 21 s on 16 vCPUs (AMD EPYC).", "Together these used 79 vCPU-minutes."]}}